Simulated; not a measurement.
{"formula": "CaNi(CO3)2", "space_group": "R-3", "property": "refractive index and optical absorption", "method": {"name": "r²SCAN+U by independent particles, moved to HSE06's gap, without excitons, local fields, phonons or spin–orbit coupling", "program": "dft", "known_error": "We have no test on magnets, and in our tests on 54 other crystals with direct gaps over 1.2 eV, it missed the refractive index measured below the gap by 3% on average."}, "notes": ["In a magnet one shift for all transitions is crude, and those within an ion's own shell, which colour many such crystals, are missing.", "The onsets share the error of HSE06's gap. In our tests on 44 magnetic insulators of 3d metals, HSE06 missed the measured gap, mostly an edge of absorption, by 0.7 eV on average, and was usually too wide.", "Coordinates of k are in the reciprocal axes of the conventional cell.", "The remaining notes are on the crystal's structure and ground state.", "In our tests on oxides of divalent Mn or Ni, the gap in r²SCAN with a U was mostly too narrow, by up to 1.8 eV.", "r²SCAN+U can choose the wrong magnetic order, or give one to a crystal that really has none."], "caution": "The crystal's structure or ground state is in some doubt; see the notes after the results.", "values": {"refractive_index_at_long_wavelengths": 1.71, "electronic_permittivity": 2.94, "refractive_index_at_589_nm": 1.73, "refractive_index_at_589_nm_by_polarisation": {"across c": 1.8, "along c": 1.59}, "birefringence_at_long_wavelengths": 0.193, "birefringence_at_589_nm": 0.204, "abbe_number": 54, "onset_of_direct_absorption_at_1_per_μm_eV": 5.71, "onset_above_band_gap_eV": 0.45, "onset_of_direct_absorption_at_10_per_μm_eV": 5.87, "direct_absorption_at_589_nm_per_μm": 0, "efficiency_of_an_ideal_solar_cell_0.5_μm_thick_by_direct_absorption_percent": 0.0}, "structure": {"cell": {"a": 4.787, "c": 15.904}, "sites": [["Ca", "3a", 0, 0, 0], ["Ni", "3b", 0, 0, 0.5], ["C", "6c", 0, 0, 0.2412], ["O", "18f", 0.0294, 0.282, 0.2428]], "relaxed_in": "r²SCAN+U (U = 2.4 eV on Ni)", "starting_structure": "a calculated one from the Alexandria database"}, "ground_state": {"method": "r²SCAN+U", "program": "dft", "energy_above_hull_meV_per_atom": 3, "magnetic_order": "ferromagnetic", "kind_of_order_is_decided_in_this_method": false}, "notes_on_the_results": {"notes": ["Every transition is moved up by 1.28 eV, which makes the least direct gap 5.71 eV, as in HSE06. The band gap in HSE06 is 5.26 eV, and without a phonon or the flip of a spin nothing is absorbed between the two.", "The transition across r²SCAN+U's least direct gap, at a point near k = (0.12, 0.42, 0.82), is weak: its Kane energy 2|p|²/m is 0.13 eV, as a mean over polarisations (0.04 across c and 0.33 along c). The first transition at that point whose mean Kane energy is 1 eV or more lies 2.69 eV higher.", "The polarisations' onsets lie close together: their spread, from where one reaches 1 per μm to where all do, is 0.02 eV.", "Up to 13 eV, the mean ε₂, smoothed by 0.1 eV, has peaks of 0.89 at 6.2 eV, 3.0 at 8.4 eV and 2.9 at 9.5 eV.", "The remaining notes are on the crystal's structure and ground state.", "The magnetic order is undecided, since the lowest states are too close to rank with confidence.", "The gap depends on the order: in r²SCAN+U and on the same k-points, another state, with opposed spins and no net moment, has a gap that is 0.10 eV wider."]}, "run_times": {"this_property": ["HSE06 single point with band energies (10 atoms, 4×4×4 k-mesh, bands at 1 k-point, spin-polarised): 18 s on 16 vCPUs (AMD EPYC).", "r²SCAN+U single point with independent-particle optics, 2 runs (10 atoms, 8×8×8 k-mesh, spin-polarised): 18 s (1 k-point for the optics, 27 empty bands) and 2.6 min (36 empty bands, k·p interpolation between the k-points) on 16 vCPUs (AMD EPYC).", "Together these used 52 vCPU-minutes."]}}